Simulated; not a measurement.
{"formula": "K2HAsO4·6H2O", "space_group": "Cc", "property": "elastic stiffness", "method": {"name": "r²SCAN, from the stresses under strains of about 1% with the atoms relaxed, at 0 K", "program": "dft", "known_error": "In our tests of r²SCAN on semiconductors and insulators without moments, the bulk modulus was typically 6% from the measured one (167 crystals), and the shear modulus 4%, mostly too high (57)."}, "notes": ["The constants are the independent ones, in Voigt's notation, with x along a and y in the plane of a and b.", "The first three moduli are a polycrystal's, as Hill's means of Reuss's and Voigt's bounds, and they give the sound speeds and the Debye temperature. The hydrostatic bulk modulus is a single crystal's, in the limit of zero pressure. The minimum conductivity is Cahill's estimate of what vibrations alone would carry in the same solid fully disordered, at high temperature, and isn't the crystal's.", "An elastically stable crystal can still have unstable vibrations.", "The remaining notes are on the crystal's structure and ground state.", "The gap in r²SCAN is typically 20 to 30% too narrow, by our tests."], "structure": {"cell": {"a": 9.191, "b": 9.359, "c": 12.602, "beta": 94.16}, "sites": [["K", "4a", 0, 0.1312, 0], ["K", "4a", 0.1235, 0.2521, 0.7133], ["H", "4a", 0.0234, 0.0426, 0.2749], ["H", "4a", 0.0865, 0.2119, 0.4627], ["H", "4a", 0.158, 0.4565, 0.4626], ["H", "4a", 0.2085, 0.4835, 0.0776], ["H", "4a", 0.2255, 0.1249, 0.4848], ["H", "4a", 0.2642, 0.3293, 0.9481], ["H", "4a", 0.2855, 0.1393, 0.1616], ["H", "4a", 0.3038, 0.1367, 0.3339], ["H", "4a", 0.3362, 0.143, 0.0469], ["H", "4a", 0.3594, 0.2079, 0.8979], ["H", "4a", 0.3678, 0.4692, 0.2637], ["H", "4a", 0.3983, 0.0633, 0.64], ["H", "4a", 0.4267, 0.0346, 0.3831], ["As", "4a", 0.0802, 0.339, 0.2497], ["O", "4a", 0.026, 0.3651, 0.3735], ["O", "4a", 0.1303, 0.141, 0.5121], ["O", "4a", 0.1486, 0.1741, 0.237], ["O", "4a", 0.1866, 0.4701, 0.2107], ["O", "4a", 0.2373, 0.4944, 0.004], ["O", "4a", 0.2632, 0.2288, 0.9241], ["O", "4a", 0.3665, 0.1093, 0.1187], ["O", "4a", 0.3804, 0.1277, 0.3917], ["O", "4a", 0.4214, 0.1637, 0.6629], ["O", "4a", 0.4681, 0.4586, 0.295]], "relaxed_in": "r²SCAN", "starting_structure": "a calculated one from the Materials Project"}, "values": {"bulk_modulus_GPa": 24.6, "shear_modulus_GPa": 8.7, "young_modulus_GPa": 23.3, "poisson_ratio": 0.34, "elastically_stable": true, "elastic_constants_GPa": {"C11": 39.1, "C12": 20.1, "C13": 18.0, "C22": 32.6, "C23": 18.0, "C33": 38.7, "C44": 7.5, "C55": 8.1, "C66": 10.7, "C15": 1.6, "C25": -0.9, "C35": -0.5, "C46": 1.4}, "density_g_per_cm3": 2.0, "hydrostatic_bulk_modulus_GPa": 24.5, "bulk_modulus_bounds_GPa": [24.5, 24.7], "shear_modulus_bounds_GPa": [8.5, 8.9], "universal_anisotropy_index": 0.24, "bulk_over_shear_modulus": 2.84, "young_moduli_along_x_y_z_GPa": [24.5, 19.5, 26.9], "linear_compressibilities_along_x_y_z_per_TPa": [11.0, 16.8, 12.9], "longitudinal_sound_speed_km_per_s": 4.25, "transverse_sound_speed_km_per_s": 2.08, "mean_sound_speed_km_per_s": 2.34, "debye_temperature_K": 319, "minimum_lattice_thermal_conductivity_W_per_m_K": 0.98}, "ground_state": {"method": "r²SCAN", "program": "dft", "energy_above_hull_meV_per_atom": 0, "magnetic_order": "none"}, "run_times": {"this_property": ["r²SCAN relaxation in a fixed cell for the elastic constants, 9 runs (52 atoms, 45 k-points): from 25 s (2 steps) to 79 s (7 steps) on 16 vCPUs (AMD EPYC), summing to 9.0 min."]}}